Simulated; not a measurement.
{"formula": "NiHf3S6", "space_group": "R-3", "property": "magnetic ground state among collinear orders", "method": {"name": "r²SCAN", "program": "dft", "known_error": "On metals of V to Ni other than oxides and halides in our tests, it told rightly whether a magnet has a net moment or is an antiferromagnet in 82 of 96, made strong magnets' net moments 14% too large on average, and gave moments to 13 of 22 that have no magnetic order. Its competing phases and elements may have used any of our builds. Put on one zero, their energies agreed within 0.13 meV per atom in nine of ten, but about one magnetic run in fifty ended in another state."}, "notes": ["The moments are spins alone, and a site's is that within a sphere whose radius is about 0.4 of its atom's shortest bond.", "The values with spin–orbit coupling rest on a further run, with no atom moved and the spins started along c. All the others leave it out.", "Plain r²SCAN's moments in the antiferromagnetic metals that we tested were about right where the measured ones are large, but 1 to 2 μB too high where those are about 2 μB or less. Plain r²SCAN also gives moments, small or large, to many metals that have no magnetic order.", "Without a U, r²SCAN can turn an insulating sulfide or selenide with moments into a metal, as r²SCAN did GaV₄S₈ in our tests, though most such metals had no gap in HSE06 either."], "caution": "Some of these results are doubtful; see the notes after them.", "values": {"magnetic_order": "antiferromagnetic", "kind_of_order_is_decided_in_this_method": true, "net_moment_μB_per_formula_unit": 0.0, "site_moments_μB": {"Ni": [0.73, -0.73]}, "with_spin_orbit": {"sizes_of_spin_moments_μB": {"Ni": 0.71}}, "without_it_on_the_same_k_points": {"sizes_of_spin_moments_μB": {"Ni": 0.72}}, "list_of_orders": [{"order": "the ground state's order (spins opposed in 2/3 of the Ni–Ni pairs at 6.20 Å and 2/3 at 6.81 Å)", "energy_meV_per_magnetic_atom": -9.2}, {"order": "parallel spins", "energy_meV_per_magnetic_atom": 0}, {"order": "spins opposed in 2/3 of the Ni–Ni pairs at 6.20 Å and 1/3 at 6.81 Å", "energy_meV_per_magnetic_atom": 16.3}, {"order": "spins opposed in none of the Ni–Ni pairs at 6.20 Å and all at 6.81 Å", "energy_meV_per_magnetic_atom": 28}]}, "structure": {"cell": {"a": 6.192, "c": 17.407}, "sites": [["Ni", "3a", 0, 0, 0], ["Hf", "3b", 0, 0, 0.5], ["Hf", "6c", 0, 0, 0.1728], ["S", "18f", 0.0046, 0.3268, 0.0809]], "relaxed_in": "r²SCAN", "starting_structure": "a calculated one from the Alexandria database"}, "ground_state": {"method": "r²SCAN", "program": "dft", "energy_above_hull_meV_per_atom": 77}, "notes_on_the_results": {"notes": ["By their coarse meshes of k-points, the list's energies can be several meV off.", "Spins are opposed in 2/3 of the Ni–Ni pairs at 6.19 Å and in 2/3 at 6.82 Å. The spins form alternating (012) layers, 4.6 Å apart.", "This is the lowest state found from seven collinear starts. The list's distances and energies, per Ni, are from rougher runs with fewer k-points, on the structure relaxed from parallel spins. With the two compared states relaxed and with the full k-points, this state lies 11.4 meV per Ni below parallel spins. The list leaves out the state without moments, which lies at +40."]}}